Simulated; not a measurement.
{"material": "amorphous Ta₀.₈Tb₀.₂O₂.₃ on 4H-SiC", "family": "amorphous insulators on GaN and silicon carbide", "design": {"channel": "4H-SiC", "host": "Ta", "guest": "Tb", "share": 0.2, "nitrogen": 0}, "what": "one periodic stack of amorphous Ta₀.₈Tb₀.₂O₂.₃ and 4H-SiC(0001), with two interfaces", "formula": "Ta24Tb6C120H24O81Si120", "method": "Quenched from the melt with the learned potential PET-MAD, and partly relaxed in r²SCAN (our DFT code) with the channel's inner planes held. The barriers use this stack's line-up, HSE06 edges for the channel, and dielectric-dependent PBE0 edges for the vibrating glass. The channel is two mirrored halves, whose backs are capped with hydrogen and face each other across a gap.", "check_against_measurements": {"summary": "Barriers for holes were compared with 18 photoemission values from three groups, mostly of simple oxides on GaN. A change of insulator within one group's values was 0.63 eV off, against 1.03 eV for predicting no change, but among the metal oxides alone it was hardly better than predicting no change. Barriers for electrons failed the same check (1.6 eV off, no better than no change), and oxynitrides, the interface's own dipole and the other properties are unchecked.", "properties": {"barrier for holes": {"bar": "missed, with an error in a change of 0.63 eV, where 0.5 was allowed and predicting no change gives 1.03", "least_change_taken_as_resolved": "0.65 eV"}}, "failed": {"barrier for electrons": "an error in a change of 1.63 eV, against a bar of 0.50 and 1.60 for predicting no change"}}, "known_limit": "Against 12 measured cases on GaN and SiC, ten of this method's conduction edges were within about 0.8 eV, as often high as low. MgO's was about 3 eV too low, and that of an oxide of Al and Ti 1.5 eV too high. So a change in the barrier for electrons between insulators was no better than predicting none. Where our DFT code holds a lanthanide's 4f shell in the core, it uses pslibrary's PAW files with an added f projector. That projector was set by agreement with VASP, so a repeat in VASP isn't wholly independent.", "caveats": ["The learned potential treated Tb as Y. DFT has Tb with its 4f shell in the core, so the edges leave out any 4f levels.", "By our own rule, a cell is partly crystallised if its cations' strongest Bragg peak is over half a perfect crystal's. Glassy ones have 0.15 to 0.4 of it, and some lie between.", "The hybrid's gaps of these glasses can miss those of real films by about 2 eV either way. Silica's is 9.9 eV against a measured 8.9 (Afanas'ev and Stesmans, 2000), and MgO's barriers on GaN are 2.3 eV for holes and 0.1 for electrons, against a measured 1.2 and 2.8 (Supardan and colleagues, 2019)."], "quench_ps": 13.8, "partly_crystallised": false, "strongest_bragg_peak_of_the_cations": 0.287, "barriers_ev": {"electrons": 0.741, "holes": 1.931}, "r2scan_gap_at_one_k_point_ev": 2.069, "largest_force_left_ev_angstrom": 0.04, "structure_from_learned_potential": {"lattice_angstrom": [[9.228, 5.328, 0.0], [-9.228, 5.328, 0.0], [0.0, 0.0, 46.196]], "sites_fractional": [["Si", 0.9997, 0.5015, 0.5916], ["Si", 0.1736, 0.8345, 0.5959], ["Si", 0.0033, 0.9997, 0.592], ["Si", 0.1698, 0.3404, 0.5943], ["Si", 0.3399, 0.6685, 0.5925], ["Si", 0.3414, 0.1728, 0.5957], ["Si", 0.5042, 0.5043, 0.5943], ["Si", 0.6681, 0.8379, 0.5906], ["Si", 0.504, 0.0051, 0.5929], ["Si", 0.6691, 0.3323, 0.5933], ["Si", 0.8354, 0.6712, 0.5927], ["Si", 0.8379, 0.1677, 0.5931], ["C", 0.1704, 0.6682, 0.5802], ["C", 0.3359, 0.0035, 0.5808], ["C", 0.1712, 0.1709, 0.5816], ["C", 0.3364, 0.5008, 0.5793], ["C", 0.5016, 0.838, 0.5787], ["C", 0.5044, 0.3367, 0.5802], ["C", 0.668, 0.6703, 0.5791], ["C", 0.8379, 0.0029, 0.5787], ["C", 0.6721, 0.1683, 0.5794], ["C", 0.8331, 0.5015, 0.5792], ["C", 0.007, 0.8353, 0.58], ["C", 0.0019, 0.3345, 0.5796], ["Si", 0.1674, 0.6674, 0.5391], ["Si", 0.3332, 0.0006, 0.5395], ["Si", 0.1681, 0.1678, 0.5396], ["Si", 0.3337, 0.4997, 0.5388], ["Si", 0.4998, 0.8341, 0.5383], ["Si", 0.5005, 0.3338, 0.5393], ["Si", 0.6664, 0.6666, 0.5386], ["Si", 0.8341, 0.0007, 0.5382], ["Si", 0.6677, 0.167, 0.5386], ["Si", 0.8326, 0.4999, 0.5387], ["Si", 0.0018, 0.8336, 0.539], ["Si", 0.0003, 0.3332, 0.5387], ["C", 0.1667, 0.5, 0.5252], ["C", 0.3333, 0.8333, 0.5252], ["C", 0.1667, 1.0, 0.5252], ["C", 0.3333, 0.3333, 0.5252], ["C", 0.5, 0.6667, 0.5252], ["C", 0.5, 0.1667, 0.5252], ["C", 0.6667, 0.5, 0.5252], ["C", 0.8333, 0.8333, 0.5252], ["C", 0.6667, 1.0, 0.5252], ["C", 0.8333, 0.3333, 0.5252], ["C", 0.0, 0.6667, 0.5252], ["C", 0.0, 0.1667, 0.5252], ["Si", 0.1667, 0.5, 0.4842], ["Si", 0.3333, 0.8333, 0.4842], ["Si", 0.1667, 1.0, 0.4842], ["Si", 0.3333, 0.3333, 0.4842], ["Si", 0.5, 0.6667, 0.4842], ["Si", 0.5, 0.1667, 0.4842], ["Si", 0.6667, 0.5, 0.4842], ["Si", 0.8333, 0.8333, 0.4842], ["Si", 0.6667, 1.0, 0.4842], ["Si", 0.8333, 0.3333, 0.4842], ["Si", 0.0, 0.6667, 0.4842], ["Si", 0.0, 0.1667, 0.4842], ["C", 0.1667, 0.6667, 0.4706], ["C", 0.3333, 0.0, 0.4706], ["C", 0.1667, 0.1667, 0.4706], ["C", 0.3333, 0.5, 0.4706], ["C", 0.5, 0.8333, 0.4706], ["C", 0.5, 0.3333, 0.4706], ["C", 0.6667, 0.6667, 0.4706], ["C", 0.8333, 0.0, 0.4706], ["C", 0.6667, 0.1667, 0.4706], ["C", 0.8333, 0.5, 0.4706], ["C", 0.0, 0.8333, 0.4706], ["C", 0.0, 0.3333, 0.4706], ["Si", 0.1667, 0.6667, 0.4297], ["Si", 0.3333, 0.0, 0.4297], ["Si", 0.1667, 0.1667, 0.4297], ["Si", 0.3333, 0.5, 0.4297], ["Si", 0.5, 0.8333, 0.4297], ["Si", 0.5, 0.3333, 0.4297], ["Si", 0.6667, 0.6667, 0.4297], ["Si", 0.8333, 0.0, 0.4297], ["Si", 0.6667, 0.1667, 0.4297], ["Si", 0.8333, 0.5, 0.4297], ["Si", 0.0, 0.8333, 0.4297], ["Si", 0.0, 0.3333, 0.4297], ["C", 1.0, 0.5, 0.4162], ["C", 0.1667, 0.8333, 0.4162], ["C", 0.0, 0.0, 0.4162], ["C", 0.1667, 0.3333, 0.4162], ["C", 0.3333, 0.6667, 0.4162], ["C", 0.3333, 0.1667, 0.4162], ["C", 0.5, 0.5, 0.4162], ["C", 0.6667, 0.8333, 0.4162], ["C", 0.5, 1.0, 0.4162], ["C", 0.6667, 0.3333, 0.4162], ["C", 0.8333, 0.6667, 0.4162], ["C", 0.8333, 0.1667, 0.4162], ["Si", 1.0, 0.5, 0.3752], ["Si", 0.1667, 0.8333, 0.3752], ["Si", 0.0, 0.0, 0.3752], ["Si", 0.1667, 0.3333, 0.3752], ["Si", 0.3333, 0.6667, 0.3752], ["Si", 0.3333, 0.1667, 0.3752], ["Si", 0.5, 0.5, 0.3752], ["Si", 0.6667, 0.8333, 0.3752], ["Si", 0.5, 1.0, 0.3752], ["Si", 0.6667, 0.3333, 0.3752], ["Si", 0.8333, 0.6667, 0.3752], ["Si", 0.8333, 0.1667, 0.3752], ["C", 0.1667, 0.6667, 0.3615], ["C", 0.3333, 0.0, 0.3615], ["C", 0.1667, 0.1667, 0.3615], ["C", 0.3333, 0.5, 0.3615], ["C", 0.5, 0.8333, 0.3615], ["C", 0.5, 0.3333, 0.3615], ["C", 0.6667, 0.6667, 0.3615], ["C", 0.8333, 0.0, 0.3615], ["C", 0.6667, 0.1667, 0.3615], ["C", 0.8333, 0.5, 0.3615], ["C", 0.0, 0.8333, 0.3615], ["C", 0.0, 0.3333, 0.3615], ["H", 0.1667, 0.6667, 0.3384], ["H", 0.3333, 0.0, 0.3384], ["H", 0.1667, 0.1667, 0.3384], ["H", 0.3333, 0.5, 0.3384], ["H", 0.5, 0.8333, 0.3384], ["H", 0.5, 0.3333, 0.3384], ["H", 0.6667, 0.6667, 0.3384], ["H", 0.8333, 0.0, 0.3384], ["H", 0.6667, 0.1667, 0.3384], ["H", 0.8333, 0.5, 0.3384], ["H", 0.0, 0.8333, 0.3384], ["H", 0.0, 0.3333, 0.3384], ["Si", 0.9957, 0.4985, 0.9994], ["Si", 0.1657, 0.8345, 0.007], ["Si", 0.9964, 0.0057, 0.9992], ["Si", 0.1608, 0.3366, 0.9983], ["Si", 0.3363, 0.6677, 0.9998], ["Si", 0.3315, 0.1726, 0.0002], ["Si", 0.5028, 0.5016, 0.9988], ["Si", 0.668, 0.8357, 0.0006], ["Si", 0.4999, 0.9977, 0.9991], ["Si", 0.66, 0.3318, 0.9983], ["Si", 0.8283, 0.666, 0.0001], ["Si", 0.8315, 0.1687, 0.0005], ["C", 0.1662, 0.6669, 0.0129], ["C", 0.3333, 0.0028, 0.0127], ["C", 0.1635, 0.1694, 0.0128], ["C", 0.3329, 0.4997, 0.0124], ["C", 0.5, 0.8337, 0.0141], ["C", 0.4981, 0.335, 0.0142], ["C", 0.6653, 0.6681, 0.014], ["C", 0.8318, 0.0019, 0.0144], ["C", 0.663, 0.1666, 0.0129], ["C", 0.8301, 0.5, 0.0127], ["C", 0.9982, 0.8357, 0.0125], ["C", 0.9972, 0.3354, 0.0142], ["Si", 0.1667, 0.6659, 0.055], ["Si", 0.3343, 0.0013, 0.0549], ["Si", 0.166, 0.1681, 0.054], ["Si", 0.3336, 0.4995, 0.0538], ["Si", 0.5007, 0.8335, 0.0545], ["Si", 0.4999, 0.3342, 0.0544], ["Si", 0.6657, 0.6662, 0.0545], ["Si", 0.8331, 0.0007, 0.0547], ["Si", 0.6662, 0.1667, 0.054], ["Si", 0.8319, 0.499, 0.0539], ["Si", 0.9991, 0.8339, 0.0549], ["Si", 0.9993, 0.3333, 0.0545], ["C", 0.1667, 0.5, 0.068], ["C", 0.3333, 0.8333, 0.068], ["C", 0.1667, 1.0, 0.068], ["C", 0.3333, 0.3333, 0.068], ["C", 0.5, 0.6667, 0.068], ["C", 0.5, 0.1667, 0.068], ["C", 0.6667, 0.5, 0.068], ["C", 0.8333, 0.8333, 0.068], ["C", 0.6667, 1.0, 0.068], ["C", 0.8333, 0.3333, 0.068], ["C", 0.0, 0.6667, 0.068], ["C", 0.0, 0.1667, 0.068], ["Si", 0.1667, 0.5, 0.109], ["Si", 0.3333, 0.8333, 0.109], ["Si", 0.1667, 1.0, 0.109], ["Si", 0.3333, 0.3333, 0.109], ["Si", 0.5, 0.6667, 0.109], ["Si", 0.5, 0.1667, 0.109], ["Si", 0.6667, 0.5, 0.109], ["Si", 0.8333, 0.8333, 0.109], ["Si", 0.6667, 1.0, 0.109], ["Si", 0.8333, 0.3333, 0.109], ["Si", 0.0, 0.6667, 0.109], ["Si", 0.0, 0.1667, 0.109], ["C", 0.1667, 0.6667, 0.1227], ["C", 0.3333, 0.0, 0.1227], ["C", 0.1667, 0.1667, 0.1227], ["C", 0.3333, 0.5, 0.1227], ["C", 0.5, 0.8333, 0.1227], ["C", 0.5, 0.3333, 0.1227], ["C", 0.6667, 0.6667, 0.1227], ["C", 0.8333, 0.0, 0.1227], ["C", 0.6667, 0.1667, 0.1227], ["C", 0.8333, 0.5, 0.1227], ["C", 0.0, 0.8333, 0.1227], ["C", 0.0, 0.3333, 0.1227], ["Si", 0.1667, 0.6667, 0.1635], ["Si", 0.3333, 0.0, 0.1635], ["Si", 0.1667, 0.1667, 0.1635], ["Si", 0.3333, 0.5, 0.1635], ["Si", 0.5, 0.8333, 0.1635], ["Si", 0.5, 0.3333, 0.1635], ["Si", 0.6667, 0.6667, 0.1635], ["Si", 0.8333, 0.0, 0.1635], ["Si", 0.6667, 0.1667, 0.1635], ["Si", 0.8333, 0.5, 0.1635], ["Si", 0.0, 0.8333, 0.1635], ["Si", 0.0, 0.3333, 0.1635], ["C", 1.0, 0.5, 0.177], ["C", 0.1667, 0.8333, 0.177], ["C", 0.0, 0.0, 0.177], ["C", 0.1667, 0.3333, 0.177], ["C", 0.3333, 0.6667, 0.177], ["C", 0.3333, 0.1667, 0.177], ["C", 0.5, 0.5, 0.177], ["C", 0.6667, 0.8333, 0.177], ["C", 0.5, 1.0, 0.177], ["C", 0.6667, 0.3333, 0.177], ["C", 0.8333, 0.6667, 0.177], ["C", 0.8333, 0.1667, 0.177], ["Si", 1.0, 0.5, 0.218], ["Si", 0.1667, 0.8333, 0.218], ["Si", 0.0, 0.0, 0.218], ["Si", 0.1667, 0.3333, 0.218], ["Si", 0.3333, 0.6667, 0.218], ["Si", 0.3333, 0.1667, 0.218], ["Si", 0.5, 0.5, 0.218], ["Si", 0.6667, 0.8333, 0.218], ["Si", 0.5, 1.0, 0.218], ["Si", 0.6667, 0.3333, 0.218], ["Si", 0.8333, 0.6667, 0.218], ["Si", 0.8333, 0.1667, 0.218], ["C", 0.1667, 0.6667, 0.2317], ["C", 0.3333, 0.0, 0.2317], ["C", 0.1667, 0.1667, 0.2317], ["C", 0.3333, 0.5, 0.2317], ["C", 0.5, 0.8333, 0.2317], ["C", 0.5, 0.3333, 0.2317], ["C", 0.6667, 0.6667, 0.2317], ["C", 0.8333, 0.0, 0.2317], ["C", 0.6667, 0.1667, 0.2317], ["C", 0.8333, 0.5, 0.2317], ["C", 0.0, 0.8333, 0.2317], ["C", 0.0, 0.3333, 0.2317], ["H", 0.1667, 0.6667, 0.2548], ["H", 0.3333, 0.0, 0.2548], ["H", 0.1667, 0.1667, 0.2548], ["H", 0.3333, 0.5, 0.2548], ["H", 0.5, 0.8333, 0.2548], ["H", 0.5, 0.3333, 0.2548], ["H", 0.6667, 0.6667, 0.2548], ["H", 0.8333, 0.0, 0.2548], ["H", 0.6667, 0.1667, 0.2548], ["H", 0.8333, 0.5, 0.2548], ["H", 0.0, 0.8333, 0.2548], ["H", 0.0, 0.3333, 0.2548], ["O", 0.8337, 0.6746, 0.6271], ["O", 0.8359, 0.168, 0.9652], ["Ta", 0.4699, 0.0978, 0.7595], ["O", 0.0593, 0.0256, 0.7391], ["Ta", 0.5381, 0.1509, 0.66], ["O", 0.6725, 0.3437, 0.8643], ["Tb", 0.8027, 0.5172, 0.6573], ["O", 0.9783, 0.0076, 0.9645], ["O", 0.5479, 0.4916, 0.7441], ["Ta", 0.7213, 0.6741, 0.931], ["Ta", 0.6887, 0.0539, 0.724], ["Ta", 0.2139, 0.8235, 0.6742], ["O", 0.6517, 0.7167, 0.8069], ["O", 0.3605, 0.1895, 0.6309], ["O", 0.8842, 0.6761, 0.9097], ["O", 0.2247, 0.7925, 0.7156], ["O", 0.4321, 0.0246, 0.8544], ["Ta", 0.1449, 0.0115, 0.7795], ["O", 0.5335, 0.2208, 0.7262], ["O", 0.3367, 0.1841, 0.9653], ["O", 0.4778, 0.1757, 0.9114], ["O", 0.4661, 0.8277, 0.8374], ["O", 0.3567, 0.0335, 0.6765], ["O", 0.9722, 0.1952, 0.9159], ["Tb", 0.9283, 0.3661, 0.7606], ["O", 0.2952, 0.3002, 0.7168], ["O", 0.4358, 0.5629, 0.6812], ["O", 0.5138, 0.0831, 0.7986], ["O", 0.1687, 0.6192, 0.6713], ["O", 0.1118, 0.2565, 0.8581], ["O", 0.8251, 0.8671, 0.9155], ["O", 0.1886, 0.8308, 0.631], ["O", 0.946, 0.4146, 0.8063], ["O", 0.1101, 0.5931, 0.7604], ["Ta", 0.4751, 0.32, 0.9381], ["O", 0.2715, 0.9108, 0.7701], ["O", 0.9934, 0.5409, 0.8658], ["Ta", 0.0789, 0.5526, 0.8305], ["O", 0.5035, 0.5126, 0.6293], ["O", 0.8468, 0.1549, 0.6298], ["O", 0.1698, 0.4945, 0.91], ["O", 0.6961, 0.1643, 0.7574], ["O", 0.3533, 0.2504, 0.8572], ["O", 0.2495, 0.0251, 0.8163], ["Ta", 0.3627, 0.9108, 0.8169], ["O", 0.5161, 0.0263, 0.6282], ["O", 0.9858, 0.49, 0.6267], ["Tb", 0.8704, 0.8299, 0.7093], ["O", 0.8107, 0.6417, 0.8517], ["O", 0.3449, 0.6769, 0.9648], ["O", 0.6697, 0.857, 0.6261], ["O", 0.3411, 0.1733, 0.7659], ["O", 0.4885, 0.6111, 0.8555], ["O", 0.6574, 0.1049, 0.6838], ["O", 0.639, 0.4801, 0.9127], ["O", 0.8218, 0.6777, 0.9652], ["O", 0.5234, 0.5031, 0.9633], ["Ta", 0.8466, 0.9983, 0.6512], ["O", 0.3889, 0.7676, 0.7889], ["O", 0.3473, 0.3416, 0.9153], ["Ta", 0.6456, 0.4263, 0.7206], ["O", 0.9671, 0.8549, 0.7938], ["O", 0.4352, 0.8278, 0.6756], ["Ta", 0.2829, 0.7402, 0.7495], ["O", 0.6369, 0.3255, 0.9639], ["Ta", 0.5037, 0.7234, 0.6584], ["Ta", 0.4845, 0.8239, 0.9387], ["O", 0.9016, 0.203, 0.724], ["Ta", 0.4863, 0.1989, 0.8718], ["Ta", 0.1555, 0.1333, 0.8394], ["O", 0.3766, 0.4891, 0.7898], ["O", 0.0229, 0.949, 0.8503], ["Ta", 0.0252, 0.383, 0.9342], ["O", 0.3622, 0.6164, 0.7373], ["O", 0.0368, 0.8079, 0.6812], ["Ta", 0.8496, 0.0312, 0.9367], ["O", 0.0042, 0.5001, 0.9647], ["O", 0.8009, 0.4535, 0.7412], ["O", 0.2408, 0.5336, 0.8345], ["O", 0.8709, 0.4009, 0.9132], ["O", 0.6654, 0.9857, 0.9193], ["O", 0.9822, 0.988, 0.628], ["O", 0.1119, 0.1495, 0.7998], ["Tb", 0.2936, 0.4397, 0.8802], ["O", 0.1673, 0.3568, 0.6298], ["O", 0.73, 0.9111, 0.7299], ["Tb", 0.3516, 0.3509, 0.6622], ["Ta", 0.0836, 0.2007, 0.7187], ["O", 0.1636, 0.7487, 0.8209], ["Ta", 0.8384, 0.7984, 0.8306], ["Tb", 0.5883, 0.8374, 0.8779], ["O", 0.1413, 0.345, 0.9638], ["Ta", 0.4599, 0.6561, 0.817], ["O", 0.5506, 0.6912, 0.9181], ["O", 0.9624, 0.0493, 0.6854], ["O", 0.3655, 0.6746, 0.627], ["O", 0.6693, 0.3168, 0.6289], ["O", 0.6726, 0.8403, 0.9648], ["O", 0.4826, 0.9457, 0.737], ["Ta", 0.8264, 0.5104, 0.8878], ["O", 0.7657, 0.8991, 0.8496], ["O", 0.1336, 0.3318, 0.7518], ["O", 0.7153, 0.8306, 0.6743], ["O", 0.5738, 0.3404, 0.6774], ["Ta", 0.3512, 0.4482, 0.7502], ["O", 0.3938, 0.8133, 0.9055], ["O", 0.1261, 0.3231, 0.6834], ["Ta", 0.0614, 0.4314, 0.6601], ["O", 0.8948, 0.3892, 0.6784], ["O", 0.754, 0.5992, 0.6976], ["O", 0.4871, 0.9739, 0.9643]]}, "structure_after_r2scan": {"lattice_angstrom": [[9.228, 5.328, 0.0], [-9.228, 5.328, 0.0], [0.0, 0.0, 46.196]], "sites_fractional": [["Si", 0.998, 0.4986, 0.5916], ["Si", 0.1713, 0.8311, 0.5955], ["Si", 0.0015, 0.9968, 0.5919], ["Si", 0.1684, 0.3377, 0.594], ["Si", 0.3383, 0.6656, 0.5924], ["Si", 0.3399, 0.1691, 0.5954], ["Si", 0.5022, 0.5012, 0.5942], ["Si", 0.6664, 0.8347, 0.5903], ["Si", 0.5021, 0.0015, 0.5924], ["Si", 0.667, 0.3294, 0.5932], ["Si", 0.8337, 0.6685, 0.5929], ["Si", 0.8365, 0.1651, 0.593], ["C", 0.1688, 0.6653, 0.5803], ["C", 0.3341, 0.0003, 0.5806], ["C", 0.1697, 0.1681, 0.5817], ["C", 0.335, 0.4985, 0.5792], ["C", 0.5002, 0.8352, 0.5786], ["C", 0.5027, 0.3341, 0.5801], ["C", 0.6667, 0.6676, 0.5792], ["C", 0.8364, 0.0003, 0.5787], ["C", 0.6707, 0.1657, 0.5795], ["C", 0.8318, 0.4992, 0.5794], ["C", 0.0051, 0.8327, 0.58], ["C", 0.0005, 0.3322, 0.5796], ["Si", 0.1671, 0.6668, 0.5391], ["Si", 0.3329, 0.0, 0.5394], ["Si", 0.1679, 0.1672, 0.5395], ["Si", 0.3335, 0.4993, 0.5388], ["Si", 0.4995, 0.8336, 0.5382], ["Si", 0.5003, 0.3335, 0.5392], ["Si", 0.6661, 0.6661, 0.5386], ["Si", 0.8339, 0.0003, 0.5381], ["Si", 0.6676, 0.1666, 0.5387], ["Si", 0.8323, 0.4996, 0.5387], ["Si", 0.0015, 0.8331, 0.539], ["Si", 1.0, 0.3327, 0.5387], ["C", 0.1667, 0.5, 0.5252], ["C", 0.3333, 0.8333, 0.5252], ["C", 0.1667, 1.0, 0.5252], ["C", 0.3333, 0.3333, 0.5252], ["C", 0.5, 0.6667, 0.5252], ["C", 0.5, 0.1667, 0.5252], ["C", 0.6667, 0.5, 0.5252], ["C", 0.8333, 0.8333, 0.5252], ["C", 0.6667, 1.0, 0.5252], ["C", 0.8333, 0.3333, 0.5252], ["C", 0.0, 0.6667, 0.5252], ["C", 0.0, 0.1667, 0.5252], ["Si", 0.1667, 0.5, 0.4842], ["Si", 0.3333, 0.8333, 0.4842], ["Si", 0.1667, 1.0, 0.4842], ["Si", 0.3333, 0.3333, 0.4842], ["Si", 0.5, 0.6667, 0.4842], ["Si", 0.5, 0.1667, 0.4842], ["Si", 0.6667, 0.5, 0.4842], ["Si", 0.8333, 0.8333, 0.4842], ["Si", 0.6667, 1.0, 0.4842], ["Si", 0.8333, 0.3333, 0.4842], ["Si", 0.0, 0.6667, 0.4842], ["Si", 0.0, 0.1667, 0.4842], ["C", 0.1667, 0.6667, 0.4706], ["C", 0.3333, 0.0, 0.4706], ["C", 0.1667, 0.1667, 0.4706], ["C", 0.3333, 0.5, 0.4706], ["C", 0.5, 0.8333, 0.4706], ["C", 0.5, 0.3333, 0.4706], ["C", 0.6667, 0.6667, 0.4706], ["C", 0.8333, 0.0, 0.4706], ["C", 0.6667, 0.1667, 0.4706], ["C", 0.8333, 0.5, 0.4706], ["C", 0.0, 0.8333, 0.4706], ["C", 0.0, 0.3333, 0.4706], ["Si", 0.1667, 0.6667, 0.4297], ["Si", 0.3333, 0.0, 0.4297], ["Si", 0.1667, 0.1667, 0.4297], ["Si", 0.3333, 0.5, 0.4297], ["Si", 0.5, 0.8333, 0.4297], ["Si", 0.5, 0.3333, 0.4297], ["Si", 0.6667, 0.6667, 0.4297], ["Si", 0.8333, 0.0, 0.4297], ["Si", 0.6667, 0.1667, 0.4297], ["Si", 0.8333, 0.5, 0.4297], ["Si", 0.0, 0.8333, 0.4297], ["Si", 0.0, 0.3333, 0.4297], ["C", 1.0, 0.5, 0.4162], ["C", 0.1667, 0.8333, 0.4162], ["C", 0.0, 0.0, 0.4162], ["C", 0.1667, 0.3333, 0.4162], ["C", 0.3333, 0.6667, 0.4162], ["C", 0.3333, 0.1667, 0.4162], ["C", 0.5, 0.5, 0.4162], ["C", 0.6667, 0.8333, 0.4162], ["C", 0.5, 1.0, 0.4162], ["C", 0.6667, 0.3333, 0.4162], ["C", 0.8333, 0.6667, 0.4162], ["C", 0.8333, 0.1667, 0.4162], ["Si", 1.0, 0.5, 0.3752], ["Si", 0.1667, 0.8333, 0.3752], ["Si", 0.0, 0.0, 0.3752], ["Si", 0.1667, 0.3333, 0.3752], ["Si", 0.3333, 0.6667, 0.3752], ["Si", 0.3333, 0.1667, 0.3752], ["Si", 0.5, 0.5, 0.3752], ["Si", 0.6667, 0.8333, 0.3752], ["Si", 0.5, 1.0, 0.3752], ["Si", 0.6667, 0.3333, 0.3752], ["Si", 0.8333, 0.6667, 0.3752], ["Si", 0.8333, 0.1667, 0.3752], ["C", 0.1667, 0.6667, 0.3615], ["C", 0.3333, 0.0, 0.3615], ["C", 0.1667, 0.1667, 0.3615], ["C", 0.3333, 0.5, 0.3615], ["C", 0.5, 0.8333, 0.3615], ["C", 0.5, 0.3333, 0.3615], ["C", 0.6667, 0.6667, 0.3615], ["C", 0.8333, 0.0, 0.3615], ["C", 0.6667, 0.1667, 0.3615], ["C", 0.8333, 0.5, 0.3615], ["C", 0.0, 0.8333, 0.3615], ["C", 0.0, 0.3333, 0.3615], ["H", 0.1667, 0.6667, 0.3384], ["H", 0.3333, 0.0, 0.3384], ["H", 0.1667, 0.1667, 0.3384], ["H", 0.3333, 0.5, 0.3384], ["H", 0.5, 0.8333, 0.3384], ["H", 0.5, 0.3333, 0.3384], ["H", 0.6667, 0.6667, 0.3384], ["H", 0.8333, 0.0, 0.3384], ["H", 0.6667, 0.1667, 0.3384], ["H", 0.8333, 0.5, 0.3384], ["H", 0.0, 0.8333, 0.3384], ["H", 0.0, 0.3333, 0.3384], ["Si", 0.9955, 0.497, 0.9996], ["Si", 0.1654, 0.833, 0.0067], ["Si", 0.9965, 0.0037, 0.9996], ["Si", 0.1611, 0.3347, 0.9987], ["Si", 0.3361, 0.6659, 0.9999], ["Si", 0.3306, 0.1698, 0.0007], ["Si", 0.502, 0.4992, 0.9989], ["Si", 0.6676, 0.8348, 0.001], ["Si", 0.4991, 0.9955, 0.9991], ["Si", 0.6595, 0.3294, 0.9984], ["Si", 0.8283, 0.6643, 0.0001], ["Si", 0.8317, 0.1672, 0.0004], ["C", 0.1659, 0.6654, 0.0129], ["C", 0.333, 0.0009, 0.0129], ["C", 0.1635, 0.1678, 0.0131], ["C", 0.3329, 0.4981, 0.0125], ["C", 0.4995, 0.8322, 0.0143], ["C", 0.4978, 0.3331, 0.0143], ["C", 0.665, 0.6668, 0.0138], ["C", 0.8319, 0.0009, 0.0145], ["C", 0.6632, 0.1648, 0.0127], ["C", 0.8297, 0.4984, 0.0126], ["C", 0.9978, 0.8338, 0.0127], ["C", 0.997, 0.3337, 0.0143], ["Si", 0.1666, 0.6658, 0.0549], ["Si", 0.3341, 0.0007, 0.0549], ["Si", 0.1659, 0.1678, 0.0541], ["Si", 0.3338, 0.4992, 0.0538], ["Si", 0.5007, 0.8332, 0.0546], ["Si", 0.4997, 0.3339, 0.0544], ["Si", 0.6655, 0.6659, 0.0544], ["Si", 0.8331, 0.0007, 0.0547], ["Si", 0.6662, 0.1662, 0.0538], ["Si", 0.8317, 0.4986, 0.0538], ["Si", 0.9991, 0.8335, 0.0549], ["Si", 0.999, 0.3329, 0.0544], ["C", 0.1667, 0.5, 0.068], ["C", 0.3333, 0.8333, 0.068], ["C", 0.1667, 1.0, 0.068], ["C", 0.3333, 0.3333, 0.068], ["C", 0.5, 0.6667, 0.068], ["C", 0.5, 0.1667, 0.068], ["C", 0.6667, 0.5, 0.068], ["C", 0.8333, 0.8333, 0.068], ["C", 0.6667, 1.0, 0.068], ["C", 0.8333, 0.3333, 0.068], ["C", 0.0, 0.6667, 0.068], ["C", 0.0, 0.1667, 0.068], ["Si", 0.1667, 0.5, 0.109], ["Si", 0.3333, 0.8333, 0.109], ["Si", 0.1667, 1.0, 0.109], ["Si", 0.3333, 0.3333, 0.109], ["Si", 0.5, 0.6667, 0.109], ["Si", 0.5, 0.1667, 0.109], ["Si", 0.6667, 0.5, 0.109], ["Si", 0.8333, 0.8333, 0.109], ["Si", 0.6667, 1.0, 0.109], ["Si", 0.8333, 0.3333, 0.109], ["Si", 0.0, 0.6667, 0.109], ["Si", 0.0, 0.1667, 0.109], ["C", 0.1667, 0.6667, 0.1227], ["C", 0.3333, 0.0, 0.1227], ["C", 0.1667, 0.1667, 0.1227], ["C", 0.3333, 0.5, 0.1227], ["C", 0.5, 0.8333, 0.1227], ["C", 0.5, 0.3333, 0.1227], ["C", 0.6667, 0.6667, 0.1227], ["C", 0.8333, 0.0, 0.1227], ["C", 0.6667, 0.1667, 0.1227], ["C", 0.8333, 0.5, 0.1227], ["C", 0.0, 0.8333, 0.1227], ["C", 0.0, 0.3333, 0.1227], ["Si", 0.1667, 0.6667, 0.1635], ["Si", 0.3333, 0.0, 0.1635], ["Si", 0.1667, 0.1667, 0.1635], ["Si", 0.3333, 0.5, 0.1635], ["Si", 0.5, 0.8333, 0.1635], ["Si", 0.5, 0.3333, 0.1635], ["Si", 0.6667, 0.6667, 0.1635], ["Si", 0.8333, 0.0, 0.1635], ["Si", 0.6667, 0.1667, 0.1635], ["Si", 0.8333, 0.5, 0.1635], ["Si", 0.0, 0.8333, 0.1635], ["Si", 0.0, 0.3333, 0.1635], ["C", 1.0, 0.5, 0.177], ["C", 0.1667, 0.8333, 0.177], ["C", 0.0, 0.0, 0.177], ["C", 0.1667, 0.3333, 0.177], ["C", 0.3333, 0.6667, 0.177], ["C", 0.3333, 0.1667, 0.177], ["C", 0.5, 0.5, 0.177], ["C", 0.6667, 0.8333, 0.177], ["C", 0.5, 1.0, 0.177], ["C", 0.6667, 0.3333, 0.177], ["C", 0.8333, 0.6667, 0.177], ["C", 0.8333, 0.1667, 0.177], ["Si", 1.0, 0.5, 0.218], ["Si", 0.1667, 0.8333, 0.218], ["Si", 0.0, 0.0, 0.218], ["Si", 0.1667, 0.3333, 0.218], ["Si", 0.3333, 0.6667, 0.218], ["Si", 0.3333, 0.1667, 0.218], ["Si", 0.5, 0.5, 0.218], ["Si", 0.6667, 0.8333, 0.218], ["Si", 0.5, 1.0, 0.218], ["Si", 0.6667, 0.3333, 0.218], ["Si", 0.8333, 0.6667, 0.218], ["Si", 0.8333, 0.1667, 0.218], ["C", 0.1667, 0.6667, 0.2317], ["C", 0.3333, 0.0, 0.2317], ["C", 0.1667, 0.1667, 0.2317], ["C", 0.3333, 0.5, 0.2317], ["C", 0.5, 0.8333, 0.2317], ["C", 0.5, 0.3333, 0.2317], ["C", 0.6667, 0.6667, 0.2317], ["C", 0.8333, 0.0, 0.2317], ["C", 0.6667, 0.1667, 0.2317], ["C", 0.8333, 0.5, 0.2317], ["C", 0.0, 0.8333, 0.2317], ["C", 0.0, 0.3333, 0.2317], ["H", 0.1667, 0.6667, 0.2548], ["H", 0.3333, 0.0, 0.2548], ["H", 0.1667, 0.1667, 0.2548], ["H", 0.3333, 0.5, 0.2548], ["H", 0.5, 0.8333, 0.2548], ["H", 0.5, 0.3333, 0.2548], ["H", 0.6667, 0.6667, 0.2548], ["H", 0.8333, 0.0, 0.2548], ["H", 0.6667, 0.1667, 0.2548], ["H", 0.8333, 0.5, 0.2548], ["H", 0.0, 0.8333, 0.2548], ["H", 0.0, 0.3333, 0.2548], ["O", 0.8304, 0.6715, 0.6274], ["O", 0.8386, 0.1663, 0.9649], ["Ta", 0.4617, 0.0834, 0.7596], ["O", 0.0484, 0.012, 0.7396], ["Ta", 0.5261, 0.1421, 0.659], ["O", 0.6612, 0.3231, 0.8655], ["Tb", 0.7959, 0.5101, 0.6573], ["O", 0.9792, 0.0041, 0.9649], ["O", 0.5348, 0.4762, 0.7441], ["Ta", 0.7215, 0.6644, 0.9307], ["Ta", 0.6773, 0.0422, 0.7231], ["Ta", 0.205, 0.8127, 0.6734], ["O", 0.6392, 0.6951, 0.8068], ["O", 0.3595, 0.1813, 0.6309], ["O", 0.8787, 0.6624, 0.9082], ["O", 0.2158, 0.7783, 0.7152], ["O", 0.4205, 0.0022, 0.8552], ["Ta", 0.1332, 0.9949, 0.779], ["O", 0.5248, 0.2072, 0.7265], ["O", 0.3334, 0.1771, 0.9657], ["O", 0.4659, 0.1614, 0.9123], ["O", 0.4607, 0.8119, 0.8368], ["O", 0.3458, 0.0221, 0.6762], ["O", 0.9748, 0.1887, 0.9163], ["Tb", 0.9156, 0.352, 0.7601], ["O", 0.2838, 0.2851, 0.7166], ["O", 0.4314, 0.5548, 0.6814], ["O", 0.5027, 0.0648, 0.7989], ["O", 0.1631, 0.6092, 0.6709], ["O", 0.0975, 0.2316, 0.8581], ["O", 0.8313, 0.8604, 0.9165], ["O", 0.1839, 0.8245, 0.6309], ["O", 0.9324, 0.3968, 0.8061], ["O", 0.0987, 0.5796, 0.7605], ["Ta", 0.4712, 0.3115, 0.9386], ["O", 0.26, 0.8946, 0.7704], ["O", 0.9833, 0.517, 0.8656], ["Ta", 0.0673, 0.5345, 0.8299], ["O", 0.5001, 0.5063, 0.6294], ["O", 0.8459, 0.1507, 0.6299], ["O", 0.1653, 0.4861, 0.9105], ["O", 0.6851, 0.1497, 0.7574], ["O", 0.3393, 0.2259, 0.8588], ["O", 0.2408, 0.0088, 0.8163], ["Ta", 0.3519, 0.8934, 0.817], ["O", 0.511, 0.0181, 0.6279], ["O", 0.98, 0.4837, 0.6268], ["Tb", 0.8583, 0.8172, 0.7095], ["O", 0.8017, 0.6194, 0.8508], ["O", 0.3467, 0.673, 0.9649], ["O", 0.6677, 0.8528, 0.626], ["O", 0.3284, 0.155, 0.766], ["O", 0.4756, 0.5933, 0.8558], ["O", 0.6455, 0.097, 0.6835], ["O", 0.6361, 0.4679, 0.9131], ["O", 0.8228, 0.6739, 0.9651], ["O", 0.5226, 0.4974, 0.9634], ["Ta", 0.8423, 0.9904, 0.6506], ["O", 0.3764, 0.7506, 0.789], ["O", 0.3449, 0.3358, 0.916], ["Ta", 0.6333, 0.4131, 0.7203], ["O", 0.9553, 0.8344, 0.7934], ["O", 0.4305, 0.8182, 0.6759], ["Ta", 0.2714, 0.7266, 0.7492], ["O", 0.6356, 0.3206, 0.964], ["Ta", 0.4998, 0.7152, 0.6584], ["Ta", 0.4862, 0.8206, 0.9391], ["O", 0.8894, 0.1871, 0.7234], ["Ta", 0.475, 0.177, 0.8727], ["Ta", 0.1436, 0.1086, 0.8398], ["O", 0.3639, 0.4723, 0.7897], ["O", 0.0132, 0.9233, 0.8505], ["Ta", 0.0229, 0.3749, 0.9352], ["O", 0.3517, 0.6036, 0.7372], ["O", 0.0274, 0.7934, 0.6812], ["Ta", 0.8503, 0.0239, 0.937], ["O", 0.004, 0.4968, 0.9647], ["O", 0.7875, 0.4412, 0.7415], ["O", 0.2281, 0.5139, 0.8343], ["O", 0.8653, 0.388, 0.914], ["O", 0.6672, 0.9782, 0.9188], ["O", 0.9808, 0.9833, 0.628], ["O", 0.0993, 0.1281, 0.8004], ["Tb", 0.2778, 0.4189, 0.8797], ["O", 0.1652, 0.3515, 0.6297], ["O", 0.7161, 0.8982, 0.7295], ["Tb", 0.3431, 0.3431, 0.6617], ["Ta", 0.0737, 0.187, 0.7179], ["O", 0.1532, 0.7325, 0.8215], ["Ta", 0.8288, 0.7763, 0.8298], ["Tb", 0.5817, 0.8245, 0.8776], ["O", 0.1429, 0.3413, 0.9641], ["Ta", 0.4486, 0.6386, 0.8171], ["O", 0.5546, 0.6865, 0.9186], ["O", 0.9569, 0.037, 0.6854], ["O", 0.3628, 0.6692, 0.627], ["O", 0.6634, 0.3114, 0.6289], ["O", 0.6733, 0.8426, 0.9652], ["O", 0.4712, 0.9312, 0.7375], ["Ta", 0.8183, 0.4913, 0.8878], ["O", 0.7595, 0.8794, 0.8489], ["O", 0.1225, 0.3177, 0.7512], ["O", 0.7106, 0.8219, 0.6741], ["O", 0.5635, 0.33, 0.6777], ["Ta", 0.3389, 0.4347, 0.7501], ["O", 0.3923, 0.805, 0.9061], ["O", 0.1162, 0.3125, 0.6834], ["Ta", 0.0531, 0.4215, 0.6597], ["O", 0.8886, 0.3809, 0.6787], ["O", 0.7425, 0.5872, 0.6978], ["O", 0.4857, 0.9701, 0.9643]]}, "definitions": "The barrier for holes is the channel's valence edge less the insulator's, and that for electrons is the insulator's conduction edge less the channel's. By our own rule, the glass's valence edge passes over one filled level for every 20 anions, which in oxides usually puts it 0.2 to 0.7 eV under the highest, and with nitrogen can put it further. Its conduction edge passes over up to as many empty levels that are spread over fewer than ten atoms.", "run_times": ["r²SCAN and HSE06 on the channel's crystal in our DFT code (8 atoms): 8 s on 16 vCPUs (Intel Xeon).", "melt, quench and vibrations of the glass with PET-MAD, 6 runs (99 atoms): 1,181 to 1,871 s each on 4 vCPUs (AMD EPYC, Intel Xeon).", "r²SCAN relaxation of the glass in our DFT code, 6 runs (99 atoms): 230 to 489 s each on 16 vCPUs (AMD EPYC, Intel Xeon).", "levels of the glass in our DFT code, once with HSE06 and twice with dielectric-dependent PBE0, 6 runs (99 atoms): 215 to 563 s each on 16 vCPUs (AMD EPYC, Intel Xeon).", "melt and quench of the insulator on the channel with PET-MAD, 10 runs (279 atoms): 994 to 2,806 s each on 16 vCPUs (AMD EPYC).", "r²SCAN relaxation of the stack in our DFT code, 10 runs (375 atoms): 221 to 491 s each on 16 vCPUs (AMD EPYC, Intel Xeon)."]}